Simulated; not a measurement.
{"fragment": "Mo(C6H6)(CO)3", "formula": "MoC9H6O3", "covered_by": "CO*, 16 in the cell, or 9.1 a nm²", "abbreviations": {"C6H6": "benzene, C6H6"}, "face": "Mo(110)", "about": "Part of a network of reactions for the thermal atomic layer deposition of Mo on itself. The slab was cut from the crystal at rev-vdW-DF2's lattice (a = 3.149 Å), and is 6.7 Å thick, with its lowest 50% of atoms held. In rev-vdW-DF2's tests of this slab with Cl, CO and an adatom, a finer k-mesh than the energies' moved an energy of adsorption by up to 0.03 eV (1.5%), a wider cell (where the site was the same) by 0.02 eV (0.8%), and more held layers by 0.02 eV (0.9%), where the percentages are of those energies' mean size. ", "method": "Plane-wave PAW DFT in our DFT code. rev-vdW-DF2 made the structures and vibrations, from starts that learned potentials proposed, and r²SCAN+rVV10, optB88-vdW and RPBE are single points on those structures. optB88-vdW is close kin to rev-vdW-DF2, so their agreement shows little. RPBE has no dispersion, so it binds large fragments too weakly, to the slab and to each other. A star marks what is adsorbed. Energies are electronic, with no zero-point energy unless they say so. PET-MAD ran with D3 dispersion. The slab is Mo100, with its lowest 50 atoms held, in a cell of 1.75 nm² by 25 Å, with a dipole correction. Its k-mesh is 2×2 shifted for structures and 3×3 for energies, which are extrapolated from a Gaussian smearing of 0.2 eV. Each energy had a search for lower electronic states. rev-vdW-DF2's also tested for a magnet, and the other methods have spin only where it found one. In a bond or a structure the slab's atoms are marked (s) and the layer's (l), and z is from the slab's highest atom under the layer alone. Atoms count as bonded within 1.22 times the sum of their covalent radii plus 0.1 Å, and hollows of different stacking aren't told apart. Wavenumbers are with the slab held still, so by the reduced mass the stretch of a bond to one of its atoms is too low, by up to about half where that atom is much the lighter. The layer is held still too, so the stretch of a heavy atom's bond to one of its light atoms can be several times too low. The layer's copies are spectators, and whatever the equation names is added to them. Every structure has that same count, which stay whole on the slab but are arranged anew, and its energy is taken against the layer alone, as its own search arranged it, which needn't be the lowest way. What is added can squeeze the spectators into the rest of a small cell, which can cost more than on a wide face at this coverage. Only a metal atom that is added, bare or in a complex, may bond to spectators, and not if one of its ligands is their like. Any other bond to one counts as another species, and so as another step. Whether such a layer would form, or last at a process's temperature, isn't tested here.", "the_layer_alone_in_rev-vdW-DF2": {"copies_by_their_bonds": {"C to 1 Mo": 5, "C to 3 Mo": 4, "C to 2 Mo": 3, "C to 2 Mo; O to 1 Mo": 2, "C to 3 Mo; O to 1 Mo": 1, "C to 4 Mo; O to 2 Mo": 1}}, "known_errors": ["Against 9 binding energies of H, O and small molecules on Ru, Rh and Ir, derived from measurements, the mean absolute error was 0.33 eV (29% of the mean size) in rev-vdW-DF2, 0.49 (43%) in r²SCAN+rVV10, 0.33 (29%) in optB88-vdW and 0.29 (25%) in RPBE. In rev-vdW-DF2, all of them were too strong. RPBE's error is mostly that of NH₃ and two alkanes, which it binds too weakly or not at all. In rev-vdW-DF2, 7 differences between them of over 0.2 eV (0.61 on average) were 25% off, and 100% had the right sign. So rev-vdW-DF2 missed our pass mark (0.2 eV and 25%, with differences under 50% off and 85% right in sign). Trends between faces are barely tested. No measured case had a halogen, a precursor or a large ligand, or was on Mo or a compound.", "In all 26 whole reactions that were checked against tabulated enthalpies (of metal halides, carbonyls and RuO₄), all four methods put the way from the gaseous precursor to the film too far uphill, by a mean 1.6 to 1.9 eV a molecule (47% to 57% of the mean size). Their spread doesn't show this error, and how it's shared among the steps is unknown.", "That check is of clean faces. Among spectators only two values were checked, water's binding among O on Ru and CO's barrier to burning among O on Rh (with 0.44 of a layer, against the measured 0.5), and the mean absolute error was 0.18 eV (20% of the mean size) in rev-vdW-DF2, 0.33 (37%) in r²SCAN+rVV10, 0.18 (21%) in optB88-vdW and 0.27 (30%) in RPBE. These are too few for a pass.", "A lower arrangement may exist. A fragment that is no step's reactant has seldom had such a start.", "Of 161 random states and tops on covered faces, a search twice as long from another seed found one lower by over 0.1 eV for 29 (18%), by 1.12 eV at most, and only a higher one for 25. It found one for 1 of the 2 that had none.", "In 14 random cases with no spin in the narrower cells, VASP's r²SCAN+rVV10 gave the saddles' heights over their two ends within 0.008 eV of this program's on average (1.0% of their mean size), and 0.04 eV at worst."], "search": "The learned potential PET-MAD relaxed 56 starts, and then 48 changes to the lowest. The starts brought the free molecule down onto the layer or into a hole in it, or took its poses from the clean face, so a lower form may lie behind a barrier. Some were set aside, as it bonded to a spectator (1 start). Another learned potential relaxed the lowest again. DFT relaxed 4 of the proposed structures.", "reaction": "Mo(C6H6)(CO)3(g) → Mo(C6H6)(CO)3*", "its_energy_eV": {"covered": {"rev-vdW-DF2": -4.78, "r²SCAN+rVV10": -5.34, "optB88-vdW": -4.67, "RPBE": -1.08, "range": "4.26 eV, 107% of their mean size (0.67 eV without RPBE)", "signs": "agree"}, "clean": {"rev-vdW-DF2": -5.33, "r²SCAN+rVV10": -5.86, "optB88-vdW": -5.06, "RPBE": -2.67}}, "rise_from_the_clean_face_eV": {"rev-vdW-DF2": 0.55, "r²SCAN+rVV10": 0.52, "optB88-vdW": 0.39, "RPBE": 1.59, "range": "1.20 eV, 157% of their mean size (0.16 eV without RPBE)", "signs": "agree"}, "in_rev-vdW-DF2": {"bonded": "Mo to 3 Mo; C to 3 Mo (×3); O to 2 Mo (×2); O to 1 Mo", "bonded_on_the_clean_face": "Mo to 3 Mo; C to 3 Mo (×3); O to 2 Mo (×2); O to 1 Mo", "bonds_to_the_slab_Å": {"Mo1–Mo(s)": [2.84, 2.98, 2.98], "C14–Mo(s)": [2.17, 2.27, 2.36], "O15–Mo(s)": [2.14, 2.25], "C16–Mo(s)": [2.23, 2.32, 2.32], "O17–Mo(s)": [2.1], "C18–Mo(s)": [2.17, 2.26, 2.36], "O19–Mo(s)": [2.13, 2.26]}, "own_bonds_Å": {"Mo1–C2": 2.42, "Mo1–C4": 2.41, "C2–C4": 1.41, "Mo1–C6": 2.43, "C4–C6": 1.42, "Mo1–C8": 2.43, "C6–C8": 1.41, "Mo1–C10": 2.41, "C8–C10": 1.42, "Mo1–C12": 2.42, "C2–C12": 1.42, "C10–C12": 1.41, "Mo1–C14": 2.03, "C14–O15": 1.35, "Mo1–C16": 2.01, "C16–O17": 1.28, "Mo1–C18": 2.02, "C18–O19": 1.35}, "bader_charge_e": -2.07, "bader_charges_e": {"Mo1": 1.31, "C2": -0.07, "C4": -0.08, "C6": -0.07, "C8": -0.07, "C10": -0.08, "C12": -0.07, "C14": -0.23, "O15": -1.06, "C16": -0.04, "O17": -1.07, "C18": -0.23, "O19": -1.06}, "work_function_eV": {"the_layer_alone": 6.41, "with_it": 5.38}, "wavenumbers_cm-1": "89 97 98 144 144 149 221 244 261 280 281 286 306 316 335 359 396 407 412 417 445 470 481 535 542 588 590 634 655 777 905 907 971 981 984 994 1010 1015 1016 1091 1099 1151 1152 1154 1311 1328 1347 1438 1441 1508 1513 3109 3110 3116 3122 3123 3128", "to_the_nearest_spectators_Å": ["H7–O(l) 2.45", "H3–O(l) 2.45", "H13–O(l) 2.48"], "structure_Å": "Mo1 0.00 0.00 2.27; C2 -1.35 0.07 4.28; H3 -2.43 0.16 4.27; C4 -0.74 -1.21 4.22; H5 -1.37 -2.10 4.17; C6 0.67 -1.32 4.20; H7 1.14 -2.30 4.11; C8 1.47 -0.16 4.20; H9 2.55 -0.25 4.12; C10 0.87 1.12 4.23; H11 1.48 2.02 4.17; C12 -0.54 1.23 4.28; H13 -1.01 2.21 4.27; C14 -0.09 -1.75 1.26; O15 0.28 -3.02 1.53; C16 -1.50 1.07 1.46; O17 -2.47 1.76 1.93; C18 1.62 0.68 1.27; O19 2.94 0.74 1.54; Mo(s) -1.73 -0.67 -0.06; Mo(s) 0.06 1.86 -0.06; Mo(s) 1.01 -0.70 -0.29; Mo(s) -0.87 -3.26 -0.25; Mo(s) 1.81 -3.29 -0.10; Mo(s) -2.77 1.97 -0.14; Mo(s) 2.78 1.90 -0.24; Mo(s) 3.71 -0.61 -0.10; O(l) 3.05 -2.15 2.60; O(l) -3.50 -1.46 2.77; O(l) 0.20 3.79 2.78"}, "doubts": ["Some of these results are doubtful; see the notes after them."], "notes_on_the_results": {"doubts": ["On PET-MAD 14 of 112 starts of Mo(C6H6)(CO)3* on the clean face broke up, so it may split as it lands. Its state is only the lowest that stayed whole."]}, "run_times": ["a search for a fragment's layers with the learned potential PET-MAD (166 atoms): 9,360 s on 16 vCPUs (AMD EPYC).", "anneals by molecular dynamics, and relaxations with a learned potential, and not DFT (132 atoms): 78 s on one shared H100.", "relaxations with a learned potential, and not DFT, 2 runs (132 to 151 atoms): 2 to 3 s each on one shared H100.", "rev-vdW-DF2 relaxation of a slab in our DFT code, 8 runs (132 to 151 atoms): 332 to 736 s each on 16 vCPUs (AMD EPYC, Intel Xeon).", "rev-vdW-DF2 single point on a slab in our DFT code, with a search for lower electronic states, 4 runs (132 atoms): 73 to 720 s each on 16 vCPUs (AMD EPYC).", "a search for a fragment's poses with the learned potential PET-MAD (119 atoms): 2,247 s on 16 vCPUs (AMD EPYC).", "a search for a fragment's poses among spectators with the learned potential PET-MAD (151 atoms): 1,855 s on 16 vCPUs (Intel Xeon).", "r²SCAN+rVV10 single point on a slab in our DFT code, with a search for lower electronic states, 4 runs (132 to 151 atoms): 372 to 1,223 s each on 16 vCPUs (AMD EPYC, Intel Xeon).", "optB88-vdW single point on a slab in our DFT code, with a search for lower electronic states, 4 runs (132 to 151 atoms): 128 to 339 s each on 16 vCPUs (AMD EPYC, Intel Xeon).", "RPBE single point on a slab in our DFT code, with a search for lower electronic states, 4 runs (132 to 151 atoms): 113 to 151 s each on 16 vCPUs (AMD EPYC, Intel Xeon).", "a run of our DFT code that needed more memory, 3 runs (132 to 151 atoms): 252 to 418 s each on 16 vCPUs (AMD EPYC, Intel Xeon).", "rev-vdW-DF2 single point on a slab in our DFT code, with a search for lower electronic states, 3 runs (132 to 151 atoms): 276 to 372 s each on 32 vCPUs (AMD EPYC).", "rev-vdW-DF2 force constants of an adsorbate by finite differences in our DFT code, 4 runs (151 atoms): 1,095 to 4,106 s each on 16 vCPUs (AMD EPYC, Intel Xeon).", "rev-vdW-DF2 relaxation with a molecule's height held in our DFT code, with the learned potential PET-MAD choosing the steps, 2 runs (151 atoms): 1,253 to 1,472 s each on 16 vCPUs (AMD EPYC, Intel Xeon)."]}